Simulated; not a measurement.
{"formula": "Ag4TeO5", "space_group": "I4/m", "property": "effective masses", "method": {"name": "r²SCAN without spin–orbit coupling or phonons, as the bare bands' conductivity masses, averaged over each edge's carriers at 300 K", "program": "The DFT code and BoltzTraP2 26.3.1"}, "notes": ["A carrier's mass is the harmonic mean over directions.", "The distance to the next band is the least at one k-point, among the states within 0.1 eV of the edge.", "Coordinates of k are in the reciprocal axes of the conventional cell.", "The remaining notes are on the crystal's structure and ground state.", "The ground state's two gaps alone don't show whether spin–orbit coupling has inverted the bands.", "r²SCAN puts Cu's and Ag's filled d levels too high, so such a compound's gap is typically 0.8 to 1.5 eV too narrow, and can close."], "caution": "Some of these results are doubtful; see the notes after them.", "values": {"electron_mass_mₑ": 0.42, "electron_masses_by_direction_mₑ": {"in the ab plane": 0.71, "along c": 0.23}, "electron_density_of_states_mass_mₑ": 0.45, "effective_density_of_conduction_states_at_300_K_per_cm3": 7.5e+18, "conduction_bottom_at": "Γ", "distance_to_the_next_conduction_band_eV": 3.17, "hole_mass_mₑ": 2.6, "hole_masses_by_direction_mₑ": {"in the ab plane": 4.2, "along c": 1.5}, "hole_density_of_states_mass_mₑ": 2.7, "effective_density_of_valence_states_at_300_K_per_cm3": 1.1e+20, "valence_top_at": "zone-boundary point k = (1, 0, 0)", "distance_to_the_next_valence_band_eV": 0.18}, "structure": {"cell": {"a": 8.395, "c": 3.901}, "sites": [["Ag", "8h", 0.142, 0.3822, 0], ["Te", "2a", 0, 0, 0], ["O", "2b", 0, 0, 0.5], ["O", "8h", 0.0848, 0.7866, 0]], "relaxed_in": "r²SCAN", "starting_structure": "a calculated one from the Alexandria database"}, "ground_state": {"method": "r²SCAN", "program": "dft", "energy_above_hull_meV_per_atom": 18, "magnetic_order": "none"}, "notes_on_the_results": {"notes": ["The gap of these bands, 0.12 eV, is well under HSE06's with spin–orbit coupling, 0.86, so a light band's mass is probably too light.", "The remaining notes are on the crystal's structure and ground state.", "Another structure of this formula, one from the Materials Project in space group C2/c, lies 8 meV per atom below the crystal."], "on_the_method": {"known_error": "These bands' gap is far from HSE06's, which our tests don't cover, and a light band's mass can then be off by a factor of two or more."}}, "run_times": {"this_property": ["r²SCAN single point with band energies, 2 runs (10 atoms, 160 k-points): 6 s (bands at 56 k-points) and 29 s (bands at 75 k-points) on 4 vCPUs.", "r²SCAN single point with band energies, 4 runs (10 atoms, 160 k-points): from 7 s to 8 s (both of those: bands at 320 k-points) on 16 vCPUs (AMD EPYC), summing to 31 s.", "BoltzTraP2, band interpolation and Boltzmann transport (10 atoms, 5 bands, 644 irreducible k-points): 28 s on 4 vCPUs (Intel Xeon).", "Together these used 12 vCPU-minutes."]}}